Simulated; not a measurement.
{"formula": "Ba3Ag9Zn2", "space_group": "Immm", "property": "relaxed structure and formation energy", "method": {"name": "r²SCAN", "program": "dft", "known_error": "On alloys and other crystals with few anions or none in our tests, it missed measured formation enthalpies by 0.05 eV per atom and volumes by 1.5% on average. Its competing phases and elements may have used any of our builds. Put on one zero, their energies agreed within 0.13 meV per atom in nine of ten, but about one magnetic run in fifty ended in another state."}, "notes": ["A learned potential took the relaxation's first steps, and DFT finished it. No distortion of lower symmetry was looked for, except any that an order of spins or orbitals brings, so the crystal may be unstable against one.", "The hull is built from a list of measured and predicted phases of these elements, in the same method. Most of those were relaxed by a learned potential and then loosely by DFT, which in a few left the potential's cell as it was.", "In our tests the cohesive energies of 22 transition metals missed by 0.4 eV per atom on average, and a compound carries its elements' errors in proportion.", "The states at the Fermi level are averaged over about 0.1 eV.", "A label such as Ba1 counts that element's sites, in the structure's order.", "The formation energy is relative to bcc Ba, fcc Ag and hcp Zn.", "Our list of phases has no other structure of this formula, so none was compared."], "caution": "Some of these results are doubtful; see the notes after them.", "structure": {"cell": {"a": 4.683, "b": 10.814, "c": 13.598}, "sites": [["Ba", "2a", 0, 0, 0], ["Ba", "4i", 0, 0, 0.3099], ["Ag", "2d", 0.5, 0, 0.5], ["Ag", "8l", 0, 0.2809, 0.106], ["Ag", "8l", 0, 0.319, 0.3123], ["Zn", "4h", 0, 0.2393, 0.5]], "relaxed_in": "r²SCAN", "before_relaxation": {"source": "a calculated one from the Alexandria database", "space_group": "Immm", "cell": {"a": 4.834, "b": 10.485, "c": 13.68}, "sites": [["Ba", "2a", 0, 0, 0], ["Ba", "4i", 0, 0, 0.3113], ["Ag", "2d", 0.5, 0, 0.5], ["Ag", "8l", 0, 0.2785, 0.1159], ["Ag", "8l", 0, 0.3532, 0.3255], ["Zn", "4h", 0, 0.2305, 0.5]]}}, "values": {"formation_energy_eV_per_atom": -0.176, "energy_above_hull_meV_per_atom": 50, "cohesive_energy_eV_per_atom": 2.67, "band_gap_eV": 0.0, "states_at_fermi_level_per_eV_per_atom": 0.35, "unenhanced_sommerfeld_coefficient_mJ_per_K2_per_mol_of_atoms": 0.83, "density_g_per_cm3": 7.3, "volume_Å3_per_atom": 24.59, "magnetic_order": "none", "dimensions_of_bonding": 3, "is_polar": false, "nearest_neighbours_Å": {"Ag–Zn": 2.69, "Ag–Ag": 2.77, "Ba–Ag": 3.36}, "neighbours": {"Ba1": "12 Ag (4 at 3.36 and 8 at 3.98 Å), 4 Zn at 3.66 Å and 2 Ba at 4.21 Å", "Ba2": "12 Ag at 3.45 to 3.52 Å, 2 Zn at 3.66 Å and 1 Ba at 4.21 Å [2 more Ag at 4.11 Å]", "Ag1": "4 Ag at 2.77 Å, 4 Ba at 3.49 Å and 4 Zn at 3.49 Å", "Ag2": "2 Zn at 2.76 Å, 5 Ag at 2.77 to 2.88 Å and 3 Ba (1 at 3.36 and 2 at 3.52 Å)", "Ag3": "1 Zn at 2.69 Å, 5 Ag (2 at 2.81, 1 at 2.84 and 2 at 3.25 Å) and 5 Ba (1 at 3.45, 2 at 3.48 and 2 at 3.98 Å) [1 more Ag at 3.92 Å]", "Zn": "8 Ag (2 at 2.69, 4 at 2.76 and 2 at 3.49 Å) and 4 Ba at 3.66 Å"}, "lowest_mixture_of_other_formulas": [{"formula": "BaAg3Zn2", "space_group": "Cmcm", "share_of_atoms": 0.429, "formation_energy_eV_per_atom": -0.225, "structure_is_from": "OQMD"}, {"formula": "BaAg2", "space_group": "P6/mmm", "share_of_atoms": 0.286, "formation_energy_eV_per_atom": -0.291, "structure_is_from": "the Materials Project"}, {"formula": "BaAg5", "space_group": "P6/mmm", "share_of_atoms": 0.286, "formation_energy_eV_per_atom": -0.164, "structure_is_from": "the Materials Project"}], "energy_above_that_mixture_meV_per_atom": 50}, "notes_on_the_results": {"notes": ["The crystal's relaxation moved far from the starting structure.", "The BaAg₂ in the mixture lies 7 meV per atom below a measured form, which is in space group Imma (COD 2009180).", "No lower state came from starting with parallel spins."]}, "run_times": {"relaxation_and_ground_state": ["The learned potential PET-MAD, first guess at the structure, which DFT may not use (14 atoms): 10 s on 4 vCPUs (AMD EPYC).", "r²SCAN single point, 4 runs (14 atoms): from 22 s (96 k-points, light settings) to 40 s (96 k-points, spin-polarised, light settings) on 4 vCPUs (Intel Xeon), summing to 2.2 min.", "r²SCAN single point (14 atoms, 288 k-points): 29 s on 16 vCPUs (Intel Xeon).", "r²SCAN relaxation, 2 runs (14 atoms): 36 s (135 k-points, 8 steps) and 38 s (288 k-points, 4 steps) on 16 vCPUs (Intel Xeon).", "r²SCAN single point with band energies (14 atoms, 135 k-points, bands at 126 k-points): 40 s on 16 vCPUs (Intel Xeon).", "Together these used 48 vCPU-minutes."]}}